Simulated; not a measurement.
{"material": "A free film of wurtzite (P6₃mc) AlN with (10-10) faces, 6 layers of cations thick, in a 2×1 cell, at its crystal's own lattice, with 2 × (HF taken up) on each face of the cell", "series": ["A free film of wurtzite (P6₃mc) AlN with (10-10) faces, 6 layers of cations thick, in a 2×1 cell, at its crystal's own lattice, with both faces ended alike. What changes is the ending.", "A free film of a compound in the phase wurtzite (P6₃mc) with (10-10) faces, 6 layers of cations thick, in a 2×1 cell, at its crystal's own lattice, with 2 × (HF taken up) on each face of the cell. What changes is the compound.", "A free film of wurtzite (P6₃mc) AlN with (10-10) faces, 6 layers of cations thick, in a 2×1 cell, at its crystal's own lattice, with n × (HF taken up) on each face of the cell. What changes is the number n."], "method": "Plane-wave PAW DFT in VASP 6.6.1, with static nuclei and a 600 eV cutoff, on a neutral periodic film of Al24N24F4H4 with 14 Å of vacuum and a dipole correction. It was cut from the crystal's r²SCAN+rVV10 structure (indexed on a cell of 3.102, 3.102 and 4.970 Å at 90.0°, 90.0° and 120.0°), with a face of 6.203 × 4.970 Å at 90.0°. Energies are on a 2×2 k-mesh that is shifted off Γ. Levels are on a 2×4 one with Γ, which can miss a band's edge, and so are HSE06's energies, as differences from r²SCAN+rVV10's. One-shot HSE06 is HSE06's energy and levels on r²SCAN+rVV10's orbitals, without self-consistency. There is no vibrational energy, substrate or electrode. The learned potential PET-MAD, with an electrostatic term of ours, relaxed 660 arrangements of a face on 2 cuts of the crystal, with the inside held, and then 21 whole films. With its steps, r²SCAN+rVV10 relaxed 1 structure. No larger cell was searched, and no other phase unless the film fell into it. Its cations were cut only as they can be in the face's smallest cell. Every atom was free, with no symmetry. The other functionals' values are single points on that structure and on its crystal's. By our own marks, a film keeps its phase if at most a twentieth of its middle layers' bonds break, as few are new, and as vectors they lie within 0.28 Å of the crystal's on average. A bond that moves by over 1.2 Å counts as broken.", "known_errors": ["We have no measured energy for this sort of ending.", "The crystals' ionisation energies in HSE06, one-shot or self-consistent, against 9 from photoemission on oxides and GaN: 7% off on average (our mark is 10%), and 3 are too large in size; the changes between them are 71% off (mark 50%), and 24 of 27 go the right way. This missed our marks.", "A search with twice the effort, from another seed, found a lower form, by over 0.02 J/m², in 3 of 34 films with an ending or moved ions that keep their phase. The largest gain was 0.09 J/m², or 8% of their mean surface energy.", "The records give the forms so found, but a film with no such start may have missed as much.", "With hydrogen on the faces, the levels depend on which of several nearly tied arrangements is lowest. In 33 of our first 94 watered films with several forms, those within 0.1 eV of each other differed by over 0.5 eV in the vacuum's step, and by up to 1.9 eV, or 30% of an ionisation energy.", "In PBEsol, Quantum ESPRESSO's energies for each area differ from VASP's by 1.1% on average, in 82 of our bare films.", "On average over the 39 of our bare AlN films that had both, one-shot HSE06 differs from self-consistent HSE06 by 0.2% in the energy for each area, +0.12 eV (+1.9%) in the ionisation energy and +0.01 eV (+0.3%) in the gap."], "thickness_at_the_crystal's_density_nm": 1.61, "r²SCAN+rVV10_phase": "Of the 48 bonds that its middle has as cut, it has broken 0, and it has made 0 new. As vectors they lie 0.00 Å from the crystal's. The coordination there is 4.0. So it keeps its phase.", "energies": {"about": "The film's energy over that of its crystal and the gases, for the area of its two faces, so it's their mean. The cell takes up 4 HF, as free molecules at 0 K.", "surface_energy_J_per_m2": {"r²SCAN+rVV10": -1.22, "r²SCAN": -1.334, "PBEsol": -1.167, "LDA": -1.332, "one-shot HSE06": -1.219}, "the_compound's_usual_phase": "wurtzite (P6₃mc)", "the_film's_energy_over_that_phase's_crystal_and_the_gases_meV_per_cation": {"r²SCAN+rVV10": -195.7, "r²SCAN": -213.9, "PBEsol": -187.2, "LDA": -213.6, "one-shot HSE06": -195.5}, "coverage": "6.49 × (HF taken up) per nm²", "energy_of_the_change_from_the_bare_film_eV": {"for": "each (HF taken up)", "r²SCAN+rVV10": -3.717, "r²SCAN": -3.639, "PBEsol": -3.389, "LDA": -3.653, "one-shot HSE06": -3.448, "methods_agree_on_the_sign": "yes"}}, "r²SCAN+rVV10_stress": {"about": "The film's stress beyond its crystal's, as the mean of its two faces. It's positive where a face would shrink, and x is along the cell's first axis.", "surface_stress_N_per_m": {"xx": -0.52, "yy": -0.84, "xy": 0.0}}, "r²SCAN+rVV10_polarisation": {"cations'_mean_shift_against_the_anions_along_x_y_and_the_normal_A": {"in_the_crystal": [0.0, 0.588, 0.0], "in_the_film's_middle": [0.0, 0.588, 0.0]}, "about_that_shift": "The film's is the crystal's, plus the mean change in each middle cation's offset from the centre of the 5 anions that are its nearest in the unstrained crystal.", "that_shift_in_the_middle_along_the_crystal's_as_percent_of_it": 100}, "levels_eV": {"the_top's_vacuum_over_the_bottom's": {"r²SCAN+rVV10": 0.01, "r²SCAN": 0.01, "PBEsol": 0.01, "LDA": 0.01}, "about_the_edges": "Against the vacuum beside each face. The film's own edges are its last filled and first empty levels, wherever in the film they lie. The crystal's edges are those of the bulk, placed by the mean potential at the middle layers' cations, so they leave out surface states and confinement.", "the_film's_own_edges": {"r²SCAN+rVV10": {"top": {"ionisation_energy": 8.51, "electron_affinity": 3.38}, "bottom": {"ionisation_energy": 8.51, "electron_affinity": 3.38}, "gap": 5.13}, "one-shot HSE06": {"top": {"ionisation_energy": 9.09, "electron_affinity": 3.26}, "bottom": {"ionisation_energy": 9.08, "electron_affinity": 3.25}, "gap": 5.83}}, "the_crystal's_edges": {"r²SCAN+rVV10": {"top": {"ionisation_energy": 8.48, "electron_affinity": 3.56}, "bottom": {"ionisation_energy": 8.47, "electron_affinity": 3.55}, "gap": 4.92}, "one-shot HSE06": {"top": {"ionisation_energy": 9.04, "electron_affinity": 3.44}, "bottom": {"ionisation_energy": 9.03, "electron_affinity": 3.44}, "gap": 5.6}}, "change_in_the_crystal's_ionisation_energy_from_the_bare_film_as_the_faces'_mean": {"r²SCAN+rVV10": 2.22, "one-shot HSE06": 2.23, "methods_agree_on_the_sign": "yes"}}, "r²SCAN+rVV10_structure": {"about": "Coordinations are Hoppe's effective ones, with their weighted bond lengths. An anion's charge is Bader's, with its hydrogens'. A face's anions are those down to 1.2 Å under its outer layer of cations.", "space_group_within_0.05_A": "Pmc2_1", "its_cut_leaves_two_like_faces": true, "the_crystal": {"coordination": 4.0, "bond_A": 1.888, "bader_charge_e": 2.42, "anions": ["4 N on 4 cations at 1.89 Å, -2.42 e"]}, "layers_of_cations_from_the_top": {"coordination": [3.9, 4.0, 4.0, 4.0, 4.0, 3.9], "bond_A": [1.845, 1.888, 1.888, 1.888, 1.888, 1.845], "bader_charge_e": [2.43, 2.42, 2.42, 2.42, 2.42, 2.43]}, "spacings_between_them_A": [2.692, 2.687, 2.686, 2.687, 2.692], "their_changes_from_the_crystal's_percent": [0.2, 0.0, 0.0, 0.0, 0.2], "each_face's_anions_and_any_foreign_ones_inside": {"top": ["2 F on 1 cation at 1.66 Å, -0.86 e", "2 N on 4 cations at 1.88 Å, -2.41 e", "2 NH on 3 cations at 1.88 Å, -1.60 e"], "bottom": ["2 F on 1 cation at 1.66 Å, -0.86 e", "2 N on 4 cations at 1.88 Å, -2.41 e", "2 NH on 3 cations at 1.88 Å, -1.60 e"]}, "cell_A": [[6.203, 0.0, 0.0], [0.0, 4.97, 0.0], [0.0, 0.0, 31.4]], "fractional_positions": {"F": "0.0010 0.3775 0.7778; 0.5010 0.3775 0.7778; 0.0011 0.8762 0.2222; 0.5011 0.8762 0.2222", "H": "0.5009 0.9518 0.7575; 0.0009 0.9518 0.7575; 0.5010 0.4512 0.2425; 0.0010 0.4512 0.2425", "Al": "0.0009 0.4977 0.7284; 0.5009 0.4977 0.7284; 0.7509 0.0068 0.6997; 0.2509 0.0068 0.6997; 0.7511 0.5022 0.6425; 0.2511 0.5022 0.6425; 0.5012 0.0025 0.6141; 0.0012 0.0025 0.6141; 0.0013 0.5022 0.5569; 0.5013 0.5022 0.5569; 0.2512 0.0021 0.5286; 0.7512 0.0021 0.5286; 0.2513 0.5020 0.4714; 0.7513 0.5020 0.4714; 0.0013 0.0020 0.4430; 0.5013 0.0020 0.4430; 0.0013 0.5021 0.3858; 0.5013 0.5021 0.3858; 0.7512 0.0018 0.3575; 0.2512 0.0018 0.3575; 0.7511 0.5062 0.3002; 0.2511 0.5062 0.3002; 0.5011 0.9971 0.2716; 0.0011 0.9971 0.2716", "N": "0.0009 0.8782 0.7269; 0.5009 0.8782 0.7269; 0.7509 0.3842 0.6993; 0.2509 0.3842 0.6993; 0.7512 0.8842 0.6429; 0.2512 0.8842 0.6429; 0.5011 0.3841 0.6139; 0.0011 0.3841 0.6139; 0.5012 0.8839 0.5571; 0.0012 0.8839 0.5571; 0.2513 0.3838 0.5284; 0.7513 0.3838 0.5284; 0.2513 0.8837 0.4715; 0.7513 0.8837 0.4715; 0.0013 0.3837 0.4429; 0.5013 0.3837 0.4429; 0.5012 0.8838 0.3861; 0.0012 0.8838 0.3861; 0.7513 0.3837 0.3571; 0.2513 0.3837 0.3571; 0.7511 0.8836 0.3007; 0.2511 0.8836 0.3007; 0.5011 0.3775 0.2731; 0.0011 0.3775 0.2731"}}, "run_times": ["a crystal's r²SCAN+rVV10 relaxation in VASP, with steps from PET-MAD (4 atoms): 162 s on 8 vCPUs (AMD EPYC).", "a search of the faces with the learned potential PET-MAD, 7 runs (24 to 56 atoms): 114 to 333 s each on 16 vCPUs (AMD EPYC, Intel Xeon).", "a film's r²SCAN+rVV10 relaxation in VASP, with steps from PET-MAD, 2 runs (24 to 56 atoms): 207 to 542 s each on 16 vCPUs (AMD EPYC).", "relaxations with the learned potential PET-MAD, 4 runs (24 to 56 atoms): 24 to 49 s each on 8 vCPUs (AMD EPYC, Intel Xeon).", "a film's single points in VASP, in r²SCAN+rVV10, r²SCAN, PBEsol and the LDA, with Bader's charges by critic2, 2 runs (24 to 56 atoms): 264 to 901 s each on 16 vCPUs (AMD EPYC, Intel Xeon).", "a film's one-shot HSE06 single point in VASP, after one in r²SCAN+rVV10, 2 runs (24 to 56 atoms): 206 to 758 s each on 16 vCPUs (AMD EPYC, Intel Xeon).", "a crystal's single points in VASP, in r²SCAN+rVV10, r²SCAN, PBEsol and the LDA, with Bader's charges by critic2, 3 runs (4 to 8 atoms): 93 to 229 s each on 8 vCPUs (AMD EPYC).", "a crystal's one-shot HSE06 single point in VASP, after one in r²SCAN+rVV10, 3 runs (4 to 8 atoms): 56 to 110 s each on 8 vCPUs (AMD EPYC).", "a film's HSE06 single point in VASP, after one in r²SCAN+rVV10 (24 atoms): 991 s on 32 vCPUs (AMD EPYC).", "a crystal's HSE06 single point in VASP, after one in r²SCAN+rVV10 (4 atoms): 214 s on 16 vCPUs (AMD EPYC).", "a molecule's r²SCAN+rVV10 relaxation in VASP, and its single points in the other functionals (2 atoms): 496 s on 16 vCPUs (AMD EPYC)."]}